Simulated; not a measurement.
{"formula": "As2Se2S", "space_group": "C2/m", "property": "relaxed structure and formation energy", "method": {"name": "r²SCAN+rVV10", "program": "dft", "known_error": "On crystals of molecules or chains in our tests, it missed measured formation enthalpies by 0.07 eV per atom and volumes by 3% on average. Its competing phases and elements may have used any of our builds. Put on one zero, their energies agreed within 0.13 meV per atom in nine of ten, but about one magnetic run in fifty ended in another state."}, "notes": ["The hull is built from a list of measured and predicted phases of these elements, in the same method. Most of those were relaxed by a learned potential and then loosely by DFT, which in a few left the potential's cell as it was.", "A label such as As1 counts that element's sites, in the structure's order.", "The formation energy is relative to grey As, trigonal Se and orthorhombic S₈."], "caution": "Some of these results are doubtful; see the notes after them.", "structure": {"cell": {"a": 13.73, "b": 3.672, "c": 9.455, "beta": 95.85}, "sites": [["As", "4i", 0.1076, 0, 0.4223], ["As", "4i", 0.2938, 0, 0.8689], ["Se", "4i", 0.2672, 0, 0.3302], ["Se", "4i", 0.4758, 0, 0.7204], ["S", "4i", 0.1431, 0, 0.9568]], "relaxed_in": "r²SCAN+rVV10", "before_relaxation": {"source": "a calculated one, made by putting other elements into a structure from the Materials Project or the Crystallography Open Database and relaxing it with the learned potential PET-OMat", "space_group": "C2/m", "cell": {"a": 14.387, "b": 3.712, "c": 9.764, "beta": 95.95}, "sites": [["As", "4i", 0.1162, 0, 0.4213], ["As", "4i", 0.2931, 0, 0.8717], ["Se", "4i", 0.2669, 0, 0.3237], ["Se", "4i", 0.467, 0, 0.714], ["S", "4i", 0.1482, 0, 0.9574]]}}, "values": {"formation_energy_eV_per_atom": -0.118, "energy_above_hull_meV_per_atom": 36, "cohesive_energy_eV_per_atom": 3.04, "band_gap_eV": 0.78, "gap_is_direct": false, "least_direct_gap_eV": 0.94, "density_g_per_cm3": 4.76, "volume_Å3_per_atom": 23.71, "magnetic_order": "none", "dimensions_of_bonding": 1, "is_polar": false, "nearest_neighbours_Å": {"As–S": 2.31, "As–Se": 2.44}, "neighbours": {"As1": "3 Se (1 at 2.44 and 2 at 2.49 Å) [AsSe₃ trigonal pyramid]", "As2": "3 S (1 at 2.31 and 2 at 2.56 Å) and 2 Se at 2.70 Å [AsS₃Se₂ square pyramid]", "Se1": "3 As (1 at 2.44 and 2 at 2.70 Å)", "Se2": "2 As at 2.49 Å (95° apart)", "S": "3 As (1 at 2.31 and 2 at 2.56 Å)"}, "lowest_mixture_of_other_formulas": [{"formula": "As2Se3", "space_group": "P2_1/c", "share_of_atoms": 0.5, "formation_energy_eV_per_atom": -0.137, "structure_is_from": "the Materials Project"}, {"formula": "As2SeS2", "space_group": "P2_1/c", "share_of_atoms": 0.5, "formation_energy_eV_per_atom": -0.17, "structure_is_from": "our own calculations"}], "energy_above_that_mixture_meV_per_atom": 36}, "measured": ["Measured on As2SSe2 (amorphous): optical gap 1.62 eV (298 K, glass; edge at 15% transmission, 0.178 cm thick (absorption about 8 cm-1), optical transmission).", "Measured on As2SSe2 (amorphous): optical gap 1.62 eV (298 K, photon energy where absorption coefficient is about 8 cm-1, optical transmission)."], "notes_on_the_results": {"notes": ["DFT reaches this structure both by itself and after a learned potential has taken the relaxation's first steps. No distortion of lower symmetry was looked for, except any that an order of spins or orbitals brings, so the crystal may be unstable against one.", "Through its 3 Se, As1 shares corners with 4 As (As–Se–As 91 to 95°). Through its 2 Se and 3 S, As2 shares edges with 4 As, and corners with 2 As (As–Se–As 91°).", "The strongest bonds, judged by their lengths, form chains, and the shortest contact between those is As–Se at 3.31 Å.", "Another structure of this formula, one from our own calculations in space group P1, whose strongest bonds, judged by their lengths, form layers, lies 34 meV per atom below the crystal. That structure has a formation energy of −0.152 eV per atom and 25.2 Å³ per atom, and is listed with 20 atoms in its primitive cell. On its own mesh of k-points, that structure's gap is 1.7 eV in r²SCAN+rVV10.", "No moments survive from a start with parallel spins.", "The band gap is indirect, from a point near k = (0, 0.12, 0) to a point near k = (0.33, 0, −0.44). The least direct gap lies at a point near k = (0.46, 0, −0.46). Here k is in the reciprocal axes of the conventional cell.", "At its size, the gap in r²SCAN+rVV10 is typically 20 to 40% too narrow, by our tests, and can be under half the real one."]}, "run_times": {"relaxation_and_ground_state": ["r²SCAN+rVV10 single point, 2 runs (10 atoms, 40 k-points, spin-polarised): 8 to 10 s each on 4 vCPUs (AMD EPYC 9R45).", "r²SCAN+rVV10 relaxation, 4 runs (10 atoms): from 15 s (40 k-points, 7 steps) to 85 s (81 k-points, 14 steps) on 4 vCPUs, summing to 2.5 min.", "r²SCAN+rVV10 relaxation (10 atoms, 160 k-points, 2 steps): 3 s on one H100 GPU.", "r²SCAN+rVV10 single point with band energies, 2 runs (10 atoms, 108 k-points): 7 s (bands at 55 k-points) and 11 s (bands at 159 k-points) on 16 vCPUs (AMD EPYC).", "r²SCAN+rVV10 single point with band energies, 2 runs (10 atoms, 108 k-points): 10 s (bands at 10 k-points) and 12 s (bands at 20 k-points) on 4 vCPUs (AMD EPYC).", "Together these used 18 vCPU-minutes and 3 s of an H100."]}}